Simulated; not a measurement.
{"formula": "Nb2O5", "space_group": "C2/c", "property": "point defect", "of": {"defect": "interstitial Nb"}, "method": {"name": "HSE06 supercell at one k-point, with the atoms relaxed from where r²SCAN left them after a search in PBEsol, and corrected for its size, with r²SCAN's changes of energy in a larger supercell of 168 atoms", "program": "VASP 6.6.1, with our DFT code for the band gap and the permittivities, and pydefect 0.10.1 for the correction", "known_error": "This sort of defect wasn't checked systematically, but donors' levels deeper than 0.1 eV were 0.3 eV from measured ones on average, and anion vacancies' 0.5 eV; those tests had no larger supercell and no relaxation in the hybrid."}, "notes": ["Charges from +5 to +1 were calculated, in a supercell of 70 atoms whose images lie 9.7 Å apart. There, at one mean-value k-point, away from Γ, VASP relaxed 31 defect structures with PBEsol, and then, with r²SCAN, the best at each charge that the defect held. A relaxation stops, often at its first step in the second functional, once it is predicted to gain under 4 meV more in the first or 8 meV in the second, and that gain is counted. One that runs out of steps may have up to 50 meV left. The size correction (after Kumagai and Oba) uses a static permittivity of 17 to 58 by axis.", "Each charge's spin was chosen in PBEsol, at a k-point that splits degenerate levels, so a higher one may be the true one. Only its likeliest places were calculated, so a lower one may have been missed. Only the nearest neighbours are listed, so longer bonds may be left out.", "The remaining notes are on the crystal's structure and ground state.", "In a wide-gap oxide of Ti, V, Nb, Ta, Mo or W, the gap in r²SCAN is typically 0 to 15% below the measured edge of absorption, by our tests."], "values": {"host_band_gap_eV": 4.1, "stable_charges": [5, 4, 3, 2, 1, 0], "further_charges_may_be_stable": true, "transition_levels": [{"charges": "+5/+4", "above_valence_band_eV": 3.11, "below_conduction_band_eV": 0.99}, {"charges": "+4/+3", "above_valence_band_eV": 3.15, "below_conduction_band_eV": 0.95}, {"charges": "+3/+2", "above_valence_band_eV": 3.24, "below_conduction_band_eV": 0.86}, {"charges": "+2/+1", "above_valence_band_eV": 3.41, "below_conduction_band_eV": 0.69}, {"charges": "+1/0", "above_valence_band_eV": null, "below_conduction_band_eV": null}], "capture_of_a_carrier": {"charge_before": 4, "captures": "hole", "zero_phonon_line_eV": 3.11, "relaxation_energy_eV": 1.11, "mean_phonon_energy_meV": 68, "huang_rhys_factor": 16.4, "classical_barrier_to_nonradiative_capture_eV": 0.9, "emission_peak_if_radiative_eV": 2.0, "emission_width_at_300_K_eV": 0.7}}, "structure": {"cell": {"a": 12.795, "b": 4.893, "c": 5.579, "beta": 104.56}, "sites": [["Nb", "8f", 0.1403, 0.2423, 0.251], ["O", "4e", 0, 0.1058, 0.25], ["O", "8f", 0.1099, 0.4453, 0.9733], ["O", "8f", 0.2055, 0.07, 0.6281]], "relaxed_in": "r²SCAN", "starting_structure": "a measured one from the Crystallography Open Database"}, "ground_state": {"method": "r²SCAN", "program": "our DFT code", "energy_above_hull_meV_per_atom": 0, "magnetic_order": "none"}, "notes_on_the_results": {"notes": ["VASP then relaxed the perfect cell and six of the defect's structures in HSE06, on the same lattice. The perfect cell's atoms moved by up to 0.05 Å, which gained 0.19 eV, and the defect's structures were given the same moves beforehand. The valence-band top is the perfect cell's highest level, moved by r²SCAN's step from its k-point to the true top. The gap of 4.10 eV is HSE06's by our DFT code on r²SCAN's structure, plus the 0.03 eV by which relaxing widened it at the cell's k-point.", "With r²SCAN, VASP also relaxed the states that are stable or nearly so in a larger supercell, of 168 atoms whose images lie 12.8 Å apart, and corrected them likewise. That changed their energies by +0.34 eV at +5, +0.19 eV at +4, +0.24 eV at +3, +0.07 eV at +2 and +0.05 eV at +1. HSE06 wasn't run in that cell, and its energies at those charges are given the same changes.", "As the Fermi level rises through the gap, the defect's charge goes from +5 to +4, then +3, then +2, then +1, then 0. (+5/+4) lies 3.11 eV above the valence-band top and 0.99 eV below the conduction-band bottom. (+4/+3) lies 3.15 eV above the valence-band top and 0.95 eV below the conduction-band bottom. (+3/+2) lies 3.24 eV above the valence-band top and 0.86 eV below the conduction-band bottom. (+2/+1) lies 3.41 eV above the valence-band top and 0.69 eV below the conduction-band bottom. (+1/0) isn't settled: at a charge of 0, its electron might trap itself in so polar a crystal, and no distortion that would trap it was calculated. It isn't known whether the defect can turn negative.", "Counting from the valence-band top, the study from r²SCAN's energies, in HSE06's gap of 4.07 eV on r²SCAN's structure, has (+5/+3) at 3.17 eV; (+3/+2) at 3.22 eV; (+2/+1) at 3.34 eV; (+1/0) not settled.", "At a charge of +3, it has 6 O at 1.90 to 2.11 Å. At a charge of +2, with one unpaired electron and 71% of the atoms' spin on two Nb, it has 6 O at 1.98 to 2.19 Å. At a charge of +4, with one unpaired electron and 76% of the atoms' spin on two Nb, it has 6 O at 1.88 to 2.13 Å. At a charge of +1, it has 6 O at 2.01 to 2.17 Å. At a charge of +5, it has 6 O at 1.88 to 2.17 Å.", "The defect's own relaxation in HSE06 gained 0.13 eV at +5, 0.10 eV at +4, 0.08 eV at +3, 0.09 eV at +2 and 0.07 eV at +1.", "At a charge of +4 the defect can capture a hole from the valence-band top, which frees 3.11 eV. The atoms then move, by 2.9 amu^½ Å in mass-weighted distance, and give 1.11 eV to phonons, so the emission peaks at 2.00 eV. Of that relaxation, 0.36 eV is the correction for the cell's size, mostly for the ions' polarisation beyond it. The motion and its forces are only those within the cell. By the forces that set off that motion, the phonons' mean energy is 68 meV, and so the Huang–Rhys factor is 16. That makes the band 0.65 eV wide at half its height in the cold, and 0.70 eV at 300 K. The two states' parabolas cross 0.90 eV up, which is the classical barrier to capture without light. Any error in HSE06's gap passes into these energies. Stiff modes rule the phonons' mean energy, so the Huang–Rhys factor is a lower bound. In our one test, HSE06 put the emission of C in GaN 0.6 eV too low.", "Where Nb has a partly filled d or f shell, its levels are less sure, since its starting structures and spins are r²SCAN's, and a hybrid too can misplace such a shell. At a charge of +5 the correction for the cell's size is 1.9 eV. It takes the charge as a point, and hasn't been tested here at so high a charge, so what rests on that state is less sure than usual.", "The charges +4, +3 and +2 are stable by 0.08 eV at most, which is within this method's error, so they may not all be stable. In such a compound of Nb, HSE06's gap may be too wide as well as too narrow, and the levels' depths err with it."]}, "run_times": {"this_property": ["Our DFT code, r²SCAN single point (14 atoms, 60 k-points): 4 s on 4 vCPUs (AMD EPYC).", "Our DFT code, HSE06 single point with band energies (14 atoms, 36 k-points, bands at 7 k-points): 54 s on 16 vCPUs (AMD EPYC).", "Our DFT code, r²SCAN single point with band energies (14 atoms, 120 k-points, bands at 4 k-points): 5 s on 4 vCPUs (AMD EPYC).", "Our DFT code, r²SCAN DFPT Γ-point phonons, permittivity and Born charges with their ground state (14 atoms, 60 k-points, 60-point k-mesh for the density and further k-points of its own for the field's response): 16 s on 16 vCPUs (AMD EPYC).", "pydefect, finite-size charge corrections, 58 runs: 2 to 5 s each on 4 vCPUs, summing to 2.4 min.", "Its runs, timed or not, include those on the perfect crystal, and the semilocal search for the defect's structures."]}}